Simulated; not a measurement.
{"formula": "CuAlTe2", "space_group": "I-42d", "property": "relaxed structure and formation energy", "method": {"name": "r²SCAN+rVV10", "program": "dft", "known_error": "On compounds with a large volume per atom in our tests, it missed measured formation enthalpies by 0.06 eV per atom and volumes by 1.7% on average. Its competing phases and elements may have used one too. Put on one zero, their energies agreed within 0.13 meV per atom in nine of ten, but about one magnetic run in fifty ended in another state."}, "notes": ["A learned potential took the relaxation's first steps, and DFT finished it. No distortion of lower symmetry was looked for, except any that an order of spins or orbitals brings, so the crystal may be unstable against one.", "The values with spin–orbit coupling rest on a further run, with no atom moved. All the others leave it out.", "The hull is built from a list of measured and predicted phases of these elements, in the same method. Most of those were relaxed by a learned potential and then loosely by DFT, which in a few left the potential's cell as it was.", "In our tests the cohesive energies of 22 transition metals missed by 0.4 eV per atom on average, and a compound carries its elements' errors in proportion.", "The formation energy is relative to fcc Cu, fcc Al and trigonal Te.", "Our list of phases has no other structure of this formula, so none was compared.", "r²SCAN+rVV10 puts Cu's and Ag's filled d levels too high, so such a compound's gap is typically 0.6 to 1.1 eV too narrow, and can close.", "With spin–orbit coupling a gap in r²SCAN+rVV10 is usually too narrow, so it needn't be nearer the real one than the gap without."], "structure": {"cell": {"a": 6.014, "c": 11.955}, "sites": [["Cu", "4a", 0, 0, 0], ["Al", "4b", 0, 0, 0.5], ["Te", "8d", 0.2408, 0.25, 0.125]], "relaxed_in": "r²SCAN+rVV10", "before_relaxation": {"source": "a calculated one from the Materials Project", "space_group": "I-42d", "cell": {"a": 6.035, "c": 12.012}, "sites": [["Cu", "4a", 0, 0, 0], ["Al", "4b", 0, 0, 0.5], ["Te", "8d", 0.2416, 0.25, 0.125]]}}, "values": {"formation_energy_eV_per_atom": -0.398, "energy_above_hull_meV_per_atom": 0, "cohesive_energy_eV_per_atom": 3.62, "band_gap_eV": 1.7, "gap_is_direct": true, "least_direct_gap_eV": 1.7, "density_g_per_cm3": 5.31, "volume_Å3_per_atom": 27.02, "magnetic_order": "none", "formation_energy_with_spin_orbit_eV_per_atom": -0.388, "band_gap_with_spin_orbit_eV": 1.54, "least_direct_gap_with_spin_orbit_eV": 1.55, "dimensions_of_bonding": 3, "is_polar": false, "nearest_neighbours_Å": {"Cu–Te": 2.57, "Al–Te": 2.63}, "neighbours": {"Cu": "4 Te at 2.57 Å [CuTe₄ tetrahedron]", "Al": "4 Te at 2.63 Å [AlTe₄ tetrahedron]", "Te": "2 Cu at 2.57 Å and 2 Al at 2.63 Å"}, "lowest_mixture_of_other_formulas": [{"formula": "CuAl5Te8", "space_group": "C2", "share_of_atoms": 0.5, "formation_energy_eV_per_atom": -0.491, "structure_is_by_analogy": true}, {"formula": "Cu2AlTe3", "space_group": "Cc", "share_of_atoms": 0.429, "formation_energy_eV_per_atom": -0.282, "structure_is_from": "Alexandria"}, {"formula": "Cu", "share_of_atoms": 0.071}], "energy_above_that_mixture_meV_per_atom": -32}, "measured": ["Measured at an unlisted temperature: a = 5.976 Å and c = 11.804 Å (Hahn et al., Zeitschrift für anorganische und allgemeine Chemie 271, 153, 1953; COD 1542203). The relaxed volume is 2.6% larger. Only the cell is compared, since that entry's coordinates are uncertain.", "The measured band gap is 2.18 eV, at 80 K, by optical absorption, on a single crystal, taken here to be of the form with space group I-42d (Bodnar, 2003).", "A measured gap includes the effects of vibrations and of spin–orbit coupling, which usually narrow it, and an optical one is lower again by the exciton's binding. Where the gap is indirect, a value that isn't said to be direct or indirect may be the lowest direct gap.", "Measured: band gap 2.06 eV.", "Measured: band gap 2.06 eV (approximate).", "Measured: density 5.47 g/cm³ (chalcopyrite, 298 K).", "Measured: density 5.5 g/cm³ (chalcopyrite)."], "notes_on_the_results": {"notes": ["Through its 4 Te, Cu shares corners with 4 Cu (Cu–Te–Cu 111°) and 8 Al. Through its 4 Te, Al shares corners with 8 Cu and 4 Al (Al–Te–Al 107°).", "The relaxed crystal is itself among the listed phases, one from the Materials Project, and the Materials Project or the COD lists a sample in its space group.", "No moments survive from a start with parallel spins.", "The band gap is direct, at Γ."]}, "run_times": {"relaxation_and_ground_state": ["r²SCAN+rVV10 single point, 3 runs (8 atoms): from 4 s (32 k-points) to 7 s (200 k-points) on 4 vCPUs (AMD EPYC), summing to 18 s.", "r²SCAN+rVV10 relaxation (8 atoms, 75 k-points, 5 steps): 21 s on 4 vCPUs (AMD EPYC).", "r²SCAN+rVV10 single point with band energies, 2 runs (8 atoms, 75 k-points): 8 s (bands at 30 k-points) and 10 s (bands at 49 k-points) on 4 vCPUs (AMD EPYC).", "r²SCAN+rVV10+SOC single point with band energies (8 atoms, 32 k-points, bands at 9 k-points): 31 s on 4 vCPUs (AMD EPYC).", "r²SCAN+rVV10+SOC single point with band energies (8 atoms, 32 k-points, with a search for the band edges over many further k-points): 13 s on 16 vCPUs (AMD EPYC).", "Together these used 9.3 vCPU-minutes."]}}